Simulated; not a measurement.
{"formula": "Y3Mg3Cu2Ag", "space_group": "P-62m", "property": "electric field gradients and quadrupole couplings", "method": {"name": "r²SCAN", "program": "dft", "known_error": "In our tests on 74 crystals, 83 quadrupole couplings of various elements lay typically 10% from the measured ones, and within 25% four times in five, though small ones can be far off."}, "notes": ["The gradients are for atoms at rest. Vzz is the tensor's principal value of largest size. A coupling is the size of eQVzz/h, for the isotope's tabulated quadrupole moment Q (Stone, IAEA, INDC(NDS)-0833, 2021)."], "caution": "Some of these results are doubtful; see the notes after them.", "structure": {"cell": {"a": 7.503, "c": 4.074}, "sites": [["Y", "3f", 0.4183, 0, 0], ["Mg", "3g", 0.7512, 0, 0.5], ["Cu", "2d", "1/3", "2/3", 0.5], ["Ag", "1a", 0, 0, 0]], "relaxed_in": "r²SCAN", "starting_structure": "a calculated one from the Open Quantum Materials Database"}, "values": {"sites": {"Y": {"Vzz_1e21_V_per_m2": 2.37, "asymmetry": 0.42}, "Mg": {"Vzz_1e21_V_per_m2": -0.18, "asymmetry": 0.44, "isotope": "25Mg", "quadrupole_coupling_size_MHz": 0.884, "highest_NQR_line_MHz": 0.256}, "Cu": {"Vzz_1e21_V_per_m2": 2.72, "asymmetry": 0.0, "Vzz_axis": "along c", "isotope": "63Cu", "quadrupole_coupling_size_MHz": 14.5, "highest_NQR_line_MHz": 7.24}, "Ag": {"Vzz_1e21_V_per_m2": 1.98, "asymmetry": 0.0}}}, "ground_state": {"method": "r²SCAN", "program": "dft", "energy_above_hull_meV_per_atom": 9, "magnetic_order": "none"}, "notes_on_the_results": {"notes": ["By Löwdin's projections, Cu's d orbitals hold 9.73 electrons, and dxy + dx²−y² − (dxz + dyz)/2 − dz² is +0.02, with z along the axis of Vzz. These counts move charge from anions to cations, so they compare only between sites with like neighbours, and to about 0.03 electron. A positive imbalance makes Vzz more positive, but uneven p orbitals, which aren't counted, often outweigh it.", "At Y, Mg and Ag, a coarser mesh of k-points may change the gradient by up to a quarter, or by 0.04 × 10²¹ V/m² where it is small."]}, "run_times": {"this_property": ["r²SCAN single point with electric field gradients (9 atoms, 2,420 k-points): 23 s on 16 vCPUs (AMD EPYC).", "r²SCAN single point with electric field gradients (9 atoms, 1,296 k-points): 43 s on 4 vCPUs (AMD EPYC).", "r²SCAN single point (9 atoms, 588 k-points): 36 s on 4 vCPUs (AMD EPYC).", "Together these used 11 vCPU-minutes."]}}